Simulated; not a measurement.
{"formula": "YNi2Ga2B", "space_group": "P4/mmm", "property": "relaxed structure and formation energy", "method": {"name": "r²SCAN", "program": "dft", "known_error": "On alloys and other crystals with few anions or none in our tests, it missed measured formation enthalpies by 0.05 eV per atom and volumes by 1.5% on average. Its competing phases and elements may have used any of our builds. Put on one zero, their energies agreed within 0.13 meV per atom in nine of ten, but about one magnetic run in fifty ended in another state."}, "notes": ["A learned potential took the relaxation's first steps, and DFT finished it. No distortion of lower symmetry was looked for, except any that an order of spins or orbitals brings, so the crystal may be unstable against one.", "The hull is built from a list of measured and predicted phases of these elements, in the same method. Most of those were relaxed by a learned potential and then loosely by DFT, which in a few left the potential's cell as it was.", "In our tests the cohesive energies of 22 transition metals missed by 0.4 eV per atom on average, and a compound carries its elements' errors in proportion.", "The states at the Fermi level are averaged over about 0.1 eV.", "Our list of phases has no other structure of this formula, so none was compared."], "structure": {"cell": {"a": 3.974, "c": 5.358}, "sites": [["Y", "1a", 0, 0, 0], ["Ni", "2e", 0, 0.5, 0.5], ["Ga", "2h", 0.5, 0.5, 0.2345], ["B", "1b", 0, 0, 0.5]], "relaxed_in": "r²SCAN", "before_relaxation": {"source": "a calculated one from the Alexandria database", "space_group": "P4/mmm", "cell": {"a": 4.005, "c": 5.405}, "sites": [["Y", "1a", 0, 0, 0], ["Ni", "2e", 0, 0.5, 0.5], ["Ga", "2h", 0.5, 0.5, 0.2334], ["B", "1b", 0, 0, 0.5]]}}, "values": {"formation_energy_eV_per_atom": -0.522, "energy_above_hull_meV_per_atom": 81, "cohesive_energy_eV_per_atom": 4.74, "band_gap_eV": 0.0, "states_at_fermi_level_per_eV_per_atom": 0.47, "unenhanced_sommerfeld_coefficient_mJ_per_K2_per_mol_of_atoms": 1.1, "density_g_per_cm3": 7.0, "volume_Å3_per_atom": 14.1, "magnetic_order": "none", "dimensions_of_bonding": 3, "is_polar": false, "nearest_neighbours_Å": {"Ni–B": 1.99, "Ni–Ga": 2.44, "Y–B": 2.68}, "neighbours": {"Y": "2 B at 2.68 Å (180° apart) and 8 Ga at 3.08 Å", "Ni": "2 B at 1.99 Å (180° apart) and 4 Ga at 2.44 Å", "Ga": "4 Ni at 2.44 Å, 1 Ga at 2.51 Å and 4 Y at 3.08 Å [1 more Ga at 2.84 Å]", "B": "4 Ni at 1.99 Å and 2 Y at 2.68 Å [BNi₄Y₂ octahedron]"}, "shortest_distances_of_other_pairs_Å": {"Ni–Ni": 2.81, "Y–Ni": 3.34, "Y–Y": 3.97}, "lowest_mixture_of_other_formulas": [{"formula": "Y2Ni3Ga5", "space_group": "Ibam", "share_of_atoms": 0.417, "formation_energy_eV_per_atom": -0.649, "structure_is_from": "Alexandria"}, {"formula": "YNiB4", "space_group": "I4/mmm", "share_of_atoms": 0.25, "formation_energy_eV_per_atom": -0.631, "structure_is_from": "the Materials Project"}, {"formula": "YNi3Ga2", "space_group": "P-62m", "share_of_atoms": 0.25, "formation_energy_eV_per_atom": -0.566, "structure_is_by_analogy": true}, {"formula": "NiGa", "space_group": "P6/mmm", "share_of_atoms": 0.083, "formation_energy_eV_per_atom": -0.402, "structure_is_by_analogy": true}], "energy_above_that_mixture_meV_per_atom": 81}, "notes_on_the_results": {"notes": ["The formation energy is relative to hcp Y (ferromagnetic in r²SCAN, unlike the real metal; the moments lower that metal by about 40 meV per Y atom), ferromagnetic fcc Ni, α-Ga and α-rhombohedral B.", "The YNi₃Ga₂ in the mixture lies 14 meV per atom below a measured form, which is in space group P6/mmm (COD 1523637).", "The NiGa in the mixture lies 41 meV per atom below a measured form, which is in space group Pm-3m (COD 1523760).", "No lower state came from starting with parallel or opposed spins."]}, "run_times": {"relaxation_and_ground_state": ["The learned potential PET-OMat, first guess at the structure, which DFT may not use (6 atoms): 7 s on 4 vCPUs (Intel Xeon).", "r²SCAN single point, 12 runs: from 10 s (6 atoms, 96 k-points, spin-polarised) to 31 s (12 atoms, 200 k-points, spin-polarised, light settings) on 4 vCPUs (Intel Xeon), summing to 4.0 min.", "r²SCAN relaxation (6 atoms, 490 k-points, 4 steps): 18 s on 4 vCPUs (Intel Xeon).", "r²SCAN relaxation (6 atoms, 972 k-points, 4 steps): 7 s on 16 vCPUs (Intel Xeon).", "r²SCAN single point with band energies (6 atoms, 490 k-points, bands at 224 k-points): 16 s on 4 vCPUs (Intel Xeon).", "Together these used 20 vCPU-minutes."]}}